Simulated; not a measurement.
{"fragment": "Ir(MeCp)", "formula": "IrC6H7", "abbreviations": {"MeCp": "methylcyclopentadienyl, C6H7"}, "face": "Ir(111)", "about": "Part of a network of reactions for the thermal atomic layer deposition of Ir on itself. The slab was cut from the crystal at rev-vdW-DF2's lattice (a = 3.859 Å), and is 11.1 Å thick, with its lowest 67% of atoms held. In rev-vdW-DF2's tests of this slab with Cl, CO and an adatom, a finer k-mesh than the energies' moved an energy of adsorption by up to 0.02 eV (1.0%), a wider cell (where the site was the same) by 0.05 eV (2.3%), and more held layers by 0.06 eV (2.9%), where the percentages are of those energies' mean size.", "method": "Plane-wave PAW DFT. rev-vdW-DF2 made the structures and vibrations, from starts that learned potentials proposed, and r²SCAN+rVV10, optB88-vdW and RPBE are single points on those structures. optB88-vdW is close kin to rev-vdW-DF2, so their agreement shows little, and RPBE has no dispersion, so it binds large fragments too weakly. A star marks what is adsorbed. Each fragment is alone in its cell on a clean face, where a film that grows is crowded and rough. Energies are electronic, with no zero-point energy unless they say so. The slab is Ir96, with its lowest 64 atoms held, in a cell of 1.03 nm² by 30 Å, with a dipole correction. Its k-mesh is 2×2 shifted for structures and 3×3 shifted for energies, which are extrapolated from a Gaussian smearing of 0.2 eV. Each energy had a search for lower electronic states. rev-vdW-DF2's also tested for a magnet, and the other methods have spin only where it found one. Free molecules and solids were relaxed in rev-vdW-DF2 too, in cells and meshes of their own, and each method has one cutoff for them and the slab. Atoms count as bonded within 1.22 times the sum of their covalent radii plus 0.1 Å, and hollows of different stacking aren't told apart. Wavenumbers are with the slab held still, so by the reduced mass the stretch of a bond to one of its atoms is too low, by up to about half where that atom is much the lighter.", "search": "The learned potential PET-MAD relaxed 64 starts, which were made by docking it at random sites. It then tried 32 changes to the lowest. Another learned potential relaxed 96 more starts. DFT relaxed 2 of the proposed structures.", "known_errors": ["Against 9 binding energies of H, O and small molecules on Ru, Rh and Ir, derived from measurements, the mean absolute error was 0.33 eV (29% of the mean size) in rev-vdW-DF2, 0.49 (43%) in r²SCAN+rVV10, 0.33 (29%) in optB88-vdW and 0.29 (25%) in RPBE. In rev-vdW-DF2, all of them were too strong. RPBE's error is mostly that of NH₃ and two alkanes, which it binds too weakly or not at all. In rev-vdW-DF2, 7 differences between them of over 0.2 eV (0.61 on average) were 25% off, and 100% had the right sign. So rev-vdW-DF2 missed our pass mark (0.2 eV and 25%, with differences under 50% off and 85% right in sign). Trends between faces are barely tested. No measured case had a halogen, a precursor or a large ligand, or was on Mo or a compound.", "In all 26 whole reactions that were checked against tabulated enthalpies (of metal halides, carbonyls and RuO₄), all four methods put the way from the gaseous precursor to the film too far uphill, by a mean 1.6 to 1.9 eV a molecule (47% to 57% of the mean size). Their spread doesn't show this error, and how it's shared among the steps is unknown.", "A random 75 early fragments were searched again, about three times as hard and from another seed. In rev-vdW-DF2 that found a state over 0.1 eV lower (3% of a mean formation energy) in 6 of them, by at most 0.8 eV. The larger ones among them had had about 50 to 65 starts on PET-MAD, where later ones have 112."], "formation_energy_eV": {"reaction": "Ir(solid) + 6 CH4(g) → Ir(MeCp)* + 8.5 H2(g)", "rev-vdW-DF2": 5.25, "r²SCAN+rVV10": 5.79, "optB88-vdW": 5.2, "RPBE": 6.71, "range": "1.51 eV, 26% of their mean size (0.59 eV without RPBE)", "signs": "agree"}, "in_rev-vdW-DF2": {"bonded": "Ir to 3 Ir", "bonds_to_the_slab_Å": {"Ir1–Ir(s)": [2.53, 2.54, 2.54]}, "own_bonds_Å": {"Ir1–C6": 2.24, "C2–C6": 1.49, "Ir1–C7": 2.23, "C6–C7": 1.44, "Ir1–C9": 2.22, "C7–C9": 1.44, "Ir1–C11": 2.23, "C9–C11": 1.44, "Ir1–C13": 2.22, "C6–C13": 1.44, "C11–C13": 1.44}, "bader_charge_e": 0.3, "bader_charges_e": {"Ir1": 0.25, "C2": 0.04, "C6": -0.06, "C7": -0.09, "C9": -0.08, "C11": -0.08, "C13": -0.09}, "work_function_eV": {"clean": 5.75, "with_it": 4.34}, "d_band_centre_of_the_bonded_atoms_when_clean_eV": -2.13, "largest_move_of_a_slab_atom_Å": 0.11, "wavenumbers_cm-1": "26 50 51 66 72 129 164 181 294 310 345 362 549 566 610 804 808 820 856 881 900 960 1012 1013 1026 1042 1216 1217 1315 1349 1368 1372 1425 1432 1452 2931 2995 3021 3135 3138 3147 3157", "poses_and_their_eV_above_it_on_the_structures_mesh": [["Ir to 3 Ir", 0.0], ["Ir to 3 Ir", 0.12]], "structure_Å": "Ir1 0.00 0.00 1.96; C2 1.24 -2.47 3.84; H3 0.60 -3.23 3.37; H4 2.20 -2.45 3.30; H5 1.43 -2.77 4.88; C6 0.58 -1.13 3.81; C7 1.25 0.15 3.80; H8 2.33 0.30 3.74; C9 0.26 1.19 3.82; H10 0.45 2.26 3.78; C11 -1.04 0.56 3.86; H12 -1.99 1.07 3.85; C13 -0.83 -0.86 3.83; H14 -1.62 -1.61 3.81; Ir(s) 1.43 -0.82 0.05; Ir(s) -0.02 1.68 0.05; Ir(s) -1.46 -0.81 0.05"}, "run_times": ["a search for a fragment's poses with the learned potential PET-MAD (110 atoms): 206 s on 16 vCPUs (AMD EPYC).", "relaxations with a learned potential, and not DFT (110 atoms): 15 s on one shared H100.", "rev-vdW-DF2 relaxation of a slab, 3 runs (96 to 110 atoms): 58 to 627 s each on 16 vCPUs (AMD EPYC).", "rev-vdW-DF2 single point on a slab, with a search for lower electronic states, 3 runs (96 to 110 atoms): 37 to 456 s each on 16 vCPUs (AMD EPYC).", "r²SCAN+rVV10 single point on a slab, with a search for lower electronic states, 2 runs (96 to 110 atoms): 259 to 276 s each on 16 vCPUs (AMD EPYC).", "optB88-vdW single point on a slab, with a search for lower electronic states, 2 runs (96 to 110 atoms): 70 to 111 s each on 16 vCPUs (AMD EPYC).", "RPBE single point on a slab, with a search for lower electronic states, 2 runs (96 to 110 atoms): 52 to 58 s each on 16 vCPUs (AMD EPYC).", "rev-vdW-DF2 force constants of an adsorbate by finite differences in the DFT code, 3 runs (110 atoms): 542 to 724 s each on 16 vCPUs (AMD EPYC)."]}